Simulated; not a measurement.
{"formula": "Mg3ZnO4", "space_group": "P4/mmm", "property": "refractive index and optical absorption", "method": {"name": "r²SCAN by independent particles, moved to HSE06's gap, without excitons, local fields, phonons or spin–orbit coupling", "program": "dft", "known_error": "In our tests on 54 crystals with direct gaps over 1.2 eV, it missed the refractive index measured below the gap by 3% on average, while Abbe numbers were about a quarter too high, and absorption near the edge was often only half the measured."}, "notes": ["The remaining notes are on the crystal's structure and ground state.", "The gap in r²SCAN is typically 20 to 30% too narrow, by our tests."], "structure": {"cell": {"a": 2.986, "c": 8.44}, "sites": [["Mg", "1a", 0, 0, 0], ["Mg", "2h", 0.5, 0.5, 0.2505], ["Zn", "1b", 0, 0, 0.5], ["O", "1c", 0.5, 0.5, 0], ["O", "1d", 0.5, 0.5, 0.5], ["O", "2g", 0, 0, 0.2476]], "relaxed_in": "r²SCAN", "starting_structure": "a calculated one from the Alexandria database"}, "values": {"refractive_index_at_long_wavelengths": 1.78, "electronic_permittivity": 3.17, "refractive_index_at_589_nm": 1.8, "refractive_index_at_589_nm_by_polarisation": {"across c": 1.81, "along c": 1.8}, "birefringence_at_long_wavelengths": 0.01, "birefringence_at_589_nm": 0.012, "abbe_number": 51, "onset_of_direct_absorption_at_1_per_μm_eV": 5.4, "onset_above_band_gap_eV": 0.87, "onset_of_direct_absorption_at_10_per_μm_eV": 5.95, "direct_absorption_at_589_nm_per_μm": 0, "efficiency_of_an_ideal_solar_cell_0.5_μm_thick_by_direct_absorption_percent": 0.0}, "ground_state": {"method": "r²SCAN", "program": "dft", "energy_above_hull_meV_per_atom": 24, "magnetic_order": "none"}, "notes_on_the_results": {"notes": ["Every transition is moved up by 0.98 eV, which makes the least direct gap 5.38 eV, as in HSE06. The band gap in HSE06 is 4.53 eV, and without phonons nothing is absorbed between the two.", "The transition across r²SCAN's least direct gap, at Γ, is allowed: its Kane energy 2|p|²/m is 5.4 eV, as a mean over polarisations (8.1 across c and 0.00 along c). That is summed over the 2 transitions within about 0.03 eV of the lowest. Another strong transition lies only 0.05 eV higher, and isn't counted.", "The polarisations' onsets lie close together: their spread, from where one reaches 1 per μm to where all do, is 0.04 eV.", "Up to 12 eV, the mean ε₂, smoothed, has a peak of 3.6 at 10.3 eV.", "The onsets share the error of HSE06's gap. In our tests on crystals other than halides to which it gave 4 to 6 eV, HSE06 missed 14 measured band gaps by 0.4 eV on average, nearly always too narrow, and 28 edges of absorption by as much, either way."]}, "run_times": {"this_property": ["HSE06 single point with band energies (8 atoms, 147 k-points, bands at 3 k-points): 40 s on 16 vCPUs (Intel Xeon).", "r²SCAN single point with independent-particle optics, 2 runs (8 atoms, 200 k-points): 7 s (1 k-point for the optics, 13 empty bands) and 53 s (20 empty bands) on 4 vCPUs (Intel Xeon).", "Together these used 15 vCPU-minutes."]}}